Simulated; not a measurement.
{"formula": "K3Sr2PaO6", "space_group": "C2/m", "property": "electric field gradients and quadrupole couplings", "method": {"name": "r²SCAN", "program": "dft", "known_error": "In our tests on 74 crystals, 83 quadrupole couplings of various elements lay typically 10% from the measured ones, and within 25% four times in five, though small ones can be far off."}, "notes": ["The gradients are for atoms at rest. Vzz is the tensor's principal value of largest size. A coupling is the size of eQVzz/h, for the isotope's tabulated quadrupole moment Q (Stone, IAEA, INDC(NDS)-0833, 2021). A site's number counts its element's sites in the structure's order. The gradients are calculated with harder PAW data than usual, which can change the gradients at elements other than Pa by about a tenth.", "Spin–orbit coupling is left out, which can move the gradients at and beside Pa. In our tests it moved some heavy elements' by next to nothing, and Bi's in Bi₂Se₃ by over half.", "The remaining notes are on the crystal's structure and ground state.", "Few compounds of Pa have been made, so a missing competing phase is likelier than usual.", "Where empty 5f levels set the gap, that in r²SCAN can be far narrower than a hybrid functional's, and we haven't tested it against measurement.", "With spin–orbit coupling a gap in r²SCAN is usually too narrow, so it needn't be nearer the real one than the gap without."], "caution": "Some of these results are doubtful; see the notes after them.", "structure": {"cell": {"a": 6.317, "b": 10.929, "c": 6.547, "beta": 108.88}, "sites": [["K", "2a", 0, 0, 0], ["K", "4g", 0, 0.3315, 0], ["Sr", "4h", 0, 0.1666, 0.5], ["Pa", "2d", 0, 0.5, 0.5], ["O", "4i", 0.271, 0, 0.6928], ["O", "8j", 0.2121, 0.3527, 0.6945]], "relaxed_in": "r²SCAN", "starting_structure": "a calculated one from the Alexandria database"}, "values": {"sites": {"K1": {"Vzz_1e21_V_per_m2": -4.13, "asymmetry": 0.37, "isotope": "39K", "quadrupole_coupling_size_MHz": 6.03, "highest_NQR_line_MHz": 3.08}, "K2": {"Vzz_1e21_V_per_m2": -2.97, "asymmetry": 0.16, "isotope": "39K", "quadrupole_coupling_size_MHz": 4.34, "highest_NQR_line_MHz": 2.18}, "Sr": {"Vzz_1e21_V_per_m2": 8.08, "asymmetry": 0.02, "isotope": "87Sr", "quadrupole_coupling_size_MHz": 59.6, "highest_NQR_line_MHz": 9.93}, "Pa": {"Vzz_1e21_V_per_m2": 26.2, "asymmetry": 0.05, "Vzz_axis": "at 58° to its shortest bond (to O)"}, "O1": {"Vzz_1e21_V_per_m2": -0.3, "asymmetry": 0.75, "isotope": "17O", "quadrupole_coupling_size_MHz": 0.188, "highest_NQR_line_MHz": 0.052}, "O2": {"Vzz_1e21_V_per_m2": 0.33, "asymmetry": 0.86, "isotope": "17O", "quadrupole_coupling_size_MHz": 0.204, "highest_NQR_line_MHz": 0.055}}}, "ground_state": {"method": "r²SCAN", "program": "dft", "energy_above_hull_meV_per_atom": 0, "magnetic_order": "none"}, "notes_on_the_results": {"notes": ["Where the asymmetry is near 1, Vzz's sign and axis say little."]}, "run_times": {"this_property": ["r²SCAN single point with electric field gradients (12 atoms, 192 k-points, 800 eV cutoff): 30 s on 4 vCPUs (AMD EPYC)."]}}